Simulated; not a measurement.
{"formula": "CrAu6Zn", "space_group": "P4/mmm", "property": "magnetocrystalline anisotropy and orbital moments", "method": {"name": "r²SCAN with spin–orbit coupling, in the projected form, by second variation, summed by tetrahedra", "program": "dft", "known_error": "On 20 ferromagnetic metals in our tests, given their measured structures and orders, it had the measured easy direction for 16 and the anisotropy constant within a factor of two for 10, but another order can reverse its sign. r²SCAN has no unique form for spins that can tilt. On 60 random magnets with small cells, in the DFT code but with smearing, older PAW data and coarser k-meshes, the spin–orbit part in its multicollinear form, which we trust less, differed from the projected form's by a median of 21%, and had the other sign for 6. In the projected form, second variation came within 10% of self-consistent runs for 56 of the 58 of those that had both."}, "notes": ["With so heavy an element, second variation can be a third off a self-consistent result.", "The anisotropy is for 0 K, and includes the dipolar energy. We haven't tested the orbital moments against measurements.", "An element's sites are numbered as they come in the structure.", "The remaining notes are on the crystal's structure and ground state.", "r²SCAN puts the magnetic metals Cr, Fe and Co too low in energy beside many of their compounds, so one that has been made can seem unstable, most of all where that element is among its competing phases.", "r²SCAN can give a metal moments that are too large, or that the real one lacks, and can choose the wrong order."], "structure": {"cell": {"a": 4.052, "c": 8.213}, "sites": [["Cr", "1a", 0, 0, 0], ["Au", "1c", 0.5, 0.5, 0], ["Au", "1d", 0.5, 0.5, 0.5], ["Au", "4i", 0, 0.5, 0.2517], ["Zn", "1b", 0, 0, 0.5]], "relaxed_in": "r²SCAN", "starting_structure": "a calculated one from the Alexandria database"}, "values": {"anisotropy_constant_MJ_per_m3": 0.51, "anisotropy_energy_meV_per_magnetic_atom": 0.43, "easy_axis": "c", "direction_is_clear_of_the_k_point_error": true, "orbital_moments_μB": {"spins along c": {"Cr": -0.031, "Au1": 0.007, "Au3": 0.012}, "spins along a": {"Cr": -0.022, "Au1": 0.013, "Au3": 0.008}}}, "ground_state": {"method": "r²SCAN", "program": "dft", "energy_above_hull_meV_per_atom": 35, "magnetic_order": "antiferromagnetic"}, "notes_on_the_results": {"notes": ["In the calculated order, spins are parallel out to 8.10 Å, and opposed in all of the Cr–Cr pairs at 8.21 Å and in none at 9.06 Å. The real crystal's pattern can be another.", "Spin–orbit coupling is added to the collinear state by second variation. In r²SCAN the spin moments within atomic spheres are Cr ±3.88, Au1 ±0.07, Au3 ±0.05 μB.", "The easy axis is c. Spins at right angles to it, along a, cost 0.43 meV per magnetic atom more, so K = 0.51 MJ/m³, to within about 0.02 from the k-points and how they are summed.", "In meV per magnetic atom, the energy along a less that along c is made of +0.52 from spin–orbit coupling in second variation with smearing, +0.01 from removing the smearing and −0.10 from the dipolar fields between the atoms (without a sample's shape). Half the change in each element's spin–orbit energy is Cr +0.03, Au +0.41, Zn +0.00. That splits what two elements cause together equally between them, and would add up to the first part if second order were exact.", "Orbital moments are means over a site's atoms, projected on orthogonalised (Löwdin) atomic orbitals, in second variation, and positive where parallel to the atom's spin.", "The dipolar part is summed over the spin density of the run without spin–orbit coupling. It leaves out each atom's field on itself, taking an atom to be all the points that lie nearest to it.", "In its projected form, r²SCAN sees the spin density only along the direction that is being tested, so a tilt of the spins away from that direction has no exchange field.", "The finest k-mesh has 6,561 points. The directions' energies are summed on it by tetrahedra, which have no smearing but converge more slowly with the k-mesh. The density, the spin and orbital moments and the elements' shares have a Gaussian smearing of 0.1 eV. The PAW data and the cutoff, of 528 eV, are the defaults of the DFT code."]}, "run_times": {"this_property": ["r²SCAN single point (16 atoms, 243 k-points, spin-polarised): 18 s on 8 vCPUs (Intel Xeon).", "NumPy and SciPy, dipolar sum over the spin density: 5 s on 8 vCPUs (Intel Xeon).", "r²SCAN single point with force-theorem magnetic anisotropy, continued from the converged state, 2 runs (16 atoms, 243 k-points, spin-polarised): 4.3 min (1,944-point k-mesh for the non-self-consistent bands) and 9.8 min (6,561-point k-mesh for the non-self-consistent bands) on 8 vCPUs (Intel Xeon).", "Together these used 1.9 vCPU-hours."]}}